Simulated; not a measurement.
{"material": "amorphous Al₅₃Y₂₄Hf₂₃ oxide", "nominal_atomic_percent": {"Al": 20.27, "Hf": 8.8, "O": 61.76, "Y": 9.18}, "how_its_cells_were_made": "The learned potential PET-MAD-S 1.6 cooled 6 melts of about 102 atoms (starting temperature 4000 to 4400 K) at 89 to 97 K/ps, with its pressure corrected to DFT's, to 45% of their starting temperature, and then to 300 K in a few ps. VASP, in r²SCAN+rVV10 without spin, then relaxed each glass's atoms and volume at 0 K. Springs kept the hot anions from pairing. So fast a quench leaves more disorder than a real glass has, and the composition may really crystallise or unmix.", "cell": "Number 1 of 6. One cell's values scatter about the glass's.", "atoms_in_the_cell": {"Al": 21, "Hf": 9, "O": 63, "Y": 9}, "structure": {"method": "A learned potential's quench, last relaxed in r²SCAN+rVV10 by our DFT code.", "cubic_cell_side_angstrom": 10.705, "positions_angstrom": {"Al": [[7.25, 10.01, 4.72], [8.95, 0.28, 10.09], [6.02, 6.57, 7.38], [2.62, 3.4, 0.85], [6.39, 3.85, 6.8], [6.27, 3.85, 2.02], [7.84, 1.94, 5.0], [7.87, 7.29, 9.25], [6.8, 0.9, 7.71], [2.08, 6.48, 5.53], [8.46, 7.92, 6.15], [2.53, 4.02, 6.58], [1.42, 8.42, 1.85], [8.84, 2.5, 1.24], [9.96, 3.13, 6.8], [10.0, 6.24, 4.04], [6.93, 5.93, 4.34], [5.89, 7.97, 2.23], [4.93, 8.14, 5.24], [2.66, 7.89, 9.63], [8.09, 5.58, 1.42]], "Hf": [[0.01, 8.68, 8.86], [1.25, 5.24, 8.91], [5.0, 5.73, 10.32], [2.86, 10.66, 4.18], [6.18, 0.42, 2.01], [5.84, 9.67, 9.73], [0.38, 5.06, 1.7], [9.69, 0.09, 2.97], [0.71, 2.75, 4.02]], "O": [[10.61, 10.55, 9.68], [0.53, 6.95, 4.95], [6.47, 2.93, 5.21], [1.63, 8.68, 0.11], [2.28, 3.45, 8.34], [10.36, 4.04, 8.45], [10.57, 9.17, 2.17], [1.27, 4.3, 0.03], [6.31, 9.46, 3.26], [9.04, 9.64, 4.56], [4.69, 6.93, 1.28], [7.53, 0.08, 9.08], [8.78, 8.7, 9.77], [1.65, 6.67, 2.05], [9.11, 2.07, 10.24], [5.93, 5.12, 8.47], [9.75, 8.79, 7.08], [6.44, 2.57, 8.17], [1.9, 10.28, 5.93], [1.86, 8.44, 8.15], [7.07, 2.33, 1.61], [2.62, 9.59, 2.44], [8.5, 6.65, 4.85], [0.87, 3.42, 5.98], [2.02, 5.71, 7.11], [7.82, 6.96, 7.55], [0.2, 6.81, 9.51], [9.69, 6.5, 2.23], [7.34, 7.08, 1.98], [1.93, 3.84, 2.43], [2.67, 0.73, 8.83], [10.06, 2.04, 2.4], [5.56, 7.03, 3.85], [9.56, 2.23, 5.11], [6.59, 4.75, 0.55], [6.86, 8.6, 5.71], [4.25, 3.33, 6.7], [5.25, 0.17, 8.04], [6.13, 7.55, 9.45], [5.07, 0.56, 0.17], [4.4, 9.88, 5.23], [7.48, 0.57, 6.13], [6.21, 5.46, 5.92], [2.08, 1.81, 0.52], [4.62, 1.01, 3.07], [4.08, 3.87, 10.64], [7.39, 4.77, 3.05], [6.37, 9.23, 0.91], [2.55, 1.94, 4.48], [10.23, 1.51, 7.53], [10.52, 4.59, 3.63], [8.44, 6.14, 10.37], [4.75, 7.7, 6.98], [8.57, 0.0, 1.15], [9.24, 4.21, 1.03], [8.28, 3.8, 7.01], [3.95, 9.07, 9.64], [0.64, 0.53, 3.95], [2.89, 4.85, 4.92], [3.11, 6.23, 9.66], [3.24, 7.52, 4.73], [4.72, 4.13, 2.69], [7.66, 0.82, 3.62]], "Y": [[8.79, 8.35, 1.19], [4.2, 2.35, 8.79], [10.5, 10.68, 6.05], [4.41, 2.96, 4.46], [8.24, 4.05, 9.26], [2.93, 10.62, 0.31], [0.78, 1.97, 9.26], [3.55, 6.0, 3.07], [3.44, 9.77, 7.35]]}}, "density": {"method": "The volume that VASP's r²SCAN+rVV10 gave after the learned potential's quench.", "known_error": "It was 4% from the measured density (root mean square) in 45 oxide glasses and dense films.", "g_per_cm3": 5.39}, "thermal_conductivity": {"method": "Calculated by the harmonic theory of Allen and Feldman, in r²SCAN+rVV10 without spin, by our plane-wave PAW DFT code. That relaxed the cell's atoms again at its volume, to 0.003 eV/Å, and found its force constants by perturbation theory, at 500 eV and Γ. They were interpolated to 4×4×4 wavevectors, with the long-ranged forces of the Born charges. A mode's diffusivity sums its couplings to the others by the heat flux, and we gave that sum's delta function a Gaussian's standard deviation of 1.3 meV, which is four spacings of the lower half of the modes. The modes have Bose–Einstein statistics, and the structure is frozen at every temperature. Anharmonicity, the long free paths of sound waves, any electrons' heat and a film's interfaces are left out.", "known_error": "It usually reads low, and it failed its check on films. For about 55 bulk oxide glasses at room temperature, it gave a median 0.8 of the measured value, and 0.65 to 1.1 for eight in ten. About a quarter of those were measured as diffusivities, which we multiplied by our own heat capacities. For 19 oxide and nitride films the median was 0.8 too, but that range was 0.5 to 1.6, and it predicted the changes between one laboratory's films no better than assuming none. In–Zn and In–Ga–Zn oxides read 0.45 to 0.75, and no oxide of Hf or Zr could be checked. Other temperatures are nearly unchecked, and the cold values can be much lower still, as Si₃N₄'s was at 100 K.", "at_300_k_w_per_m_k": 0.922, "along_x_y_and_z_at_300_k_w_per_m_k": [0.906, 0.946, 0.914], "by_temperature_w_per_m_k": {"100 K": 0.41, "150 K": 0.596, "200 K": 0.739, "250 K": 0.845, "300 K": 0.922, "400 K": 1.02, "500 K": 1.08, "600 K": 1.11}}, "dielectric_response": {"method": "Perturbation theory in r²SCAN+rVV10 by our DFT code, on a shifted 2×2×2 mesh, with the ions' part from the harmonic modes at Γ. One soft mode can dominate that part in a cell.", "known_error": "These weren't themselves checked against measurements. In 356 oxide cells both constants were a median 2% above those of a method in VASP, whose static constant erred by about 25% against measured oxides. That one was 1.6 to 1.8 times too high for five of nine films with much La or Zr, and only 0.4 to 0.6 of the four highest measured constants, those of Nb₂O₅, SrTa₂O₆, LaLuO₃ and a bismuth borate.", "electronic_dielectric_constant": 3.46, "static_dielectric_constant": 13.4, "mean_born_charges_e": {"Al": 2.85, "Hf": 4.67, "O": -2.14, "Y": 3.66}}, "run_times": ["r²SCAN+rVV10 relaxation, perturbation theory with a field and Allen–Feldman sums in our DFT code (102 atoms): 511 s on 16 vCPUs (AMD EPYC)."]}